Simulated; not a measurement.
{"formula": "Tl3Y(PO4)2", "space_group": "P-3m1", "property": "spin–orbit splittings at the band edges", "method": {"name": "r²SCAN with spin–orbit coupling", "program": "dft", "known_error": "In our tests on 11 semiconductors with no atom heavier than tellurium, r²SCAN's split-off energies were typically 5% under the measured ones (in Carrier and Wei, arXiv:cond-mat/0403409), while its gaps are usually too narrow, and its spin splittings have had only one test against measurement (Sakano et al., arXiv:1205.3005)."}, "notes": ["The bands, and so the gap, were made self-consistent with spin–orbit coupling, with no atom moved.", "The crystal has an inversion, which with time reversal keeps every level twofold, so no band's spins are split.", "Coordinates of k are in the reciprocal axes of the conventional cell.", "The remaining notes are on the crystal's structure and ground state.", "The gap in r²SCAN is typically 20 to 30% too narrow, by our tests.", "With spin–orbit coupling a gap in r²SCAN is usually too narrow, so it needn't be nearer the real one than the gap without."], "values": {"r²SCAN_gap_without_the_coupling_eV": 3.95, "r²SCAN_gap_with_the_coupling_eV": 3.71, "valence_top_at": "near k = (0.38, 0.25, 0.5)", "conduction_bottom_at": "L", "valence_spin_splitting_meV": 0, "valence_spin_splitting_coefficient_α_eV_Å": 0, "conduction_spin_splitting_meV": 0, "conduction_spin_splitting_coefficient_α_eV_Å": 0}, "structure": {"cell": {"a": 5.675, "c": 8.121}, "sites": [["Tl", "1a", 0, 0, 0], ["Tl", "2d", "1/3", "2/3", 0.2311], ["Y", "1b", 0, 0, 0.5], ["P", "2d", "1/3", "2/3", 0.7265], ["O", "2d", "1/3", "2/3", 0.914], ["O", "6i", 0.185, 0.815, 0.6617]], "relaxed_in": "r²SCAN", "starting_structure": "a calculated one, made by putting other elements into a structure from the Materials Project or the Crystallography Open Database and relaxing it with the learned potential PET-OMat"}, "ground_state": {"method": "r²SCAN", "program": "dft", "energy_above_hull_meV_per_atom": 48, "magnetic_order": "none"}, "notes_on_the_results": {"notes": ["Without the coupling, neither edge is a threefold level that lies clear of the other bands, so no split-off energy is given."]}, "run_times": {"this_property": ["r²SCAN+SOC single point with band energies (14 atoms, 48 k-points, with a search for the band edges over many further k-points): 15 s on 16 vCPUs (Intel Xeon)."]}}